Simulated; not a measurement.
{"material": "A free film of wurtzite (P6₃mc) ZnO with (0001) faces, 3 layers of cations thick, at its crystal's own lattice, bare", "series": ["A free film of wurtzite (P6₃mc) ZnO with (0001) faces, at its crystal's own lattice, bare. What changes is the thickness.", "A free film of a compound in the phase wurtzite (P6₃mc) with (0001) faces, 3 layers of cations thick, at its crystal's own lattice, bare. What changes is the compound."], "method": "Plane-wave PAW DFT in VASP 6.6.1, with static nuclei and a 600 eV cutoff, on a neutral periodic film of Zn3O3 with 14 Å of vacuum and a dipole correction. It was cut from the crystal's r²SCAN+rVV10 structure (indexed on a cell of 3.231, 3.231 and 5.200 Å at 90.0°, 90.0° and 120.0°), with a face of 3.231 × 3.231 Å at 60.0°. Energies are on a 3×6 k-mesh that is shifted off Γ. Levels are on a 6×6 one with Γ, which can miss a band's edge, and so are HSE06's energies, as differences from r²SCAN+rVV10's. One-shot HSE06 is HSE06's energy and levels on r²SCAN+rVV10's orbitals, without self-consistency. There is no vibrational energy, substrate or electrode. The learned potential PET-MAD, with an electrostatic term of ours, relaxed 224 arrangements of a face on 1 cut between the layers of cations, with the inside held, and then 27 whole films. It also relaxed 1 start made from the forms that like films take at another thickness or strain, in a smaller cell or in a like compound. With steps from PET-MAD, r²SCAN+rVV10 relaxed 4 structures, and this is the lowest. The others ended +0.00, +0.00 and +0.00 eV from it. One that only DFT keeps may have little or no barrier against leaving its phase. No larger cell was searched, and no other phase unless this film or a like one fell into it. Every atom was free, with no symmetry. The other functionals' values are single points on that structure and on its crystal's. By our own marks, a film keeps its phase if at most a twentieth of its middle layers' bonds break, as few are new, and as vectors they lie within 0.28 Å of the crystal's on average. A bond that moves by over 1.2 Å counts as broken.", "known_errors": ["r²SCAN+rVV10's bare surface energies, as means over Wulff shapes, against 17 measured on oxides, nearly all by calorimetry on powders: 28% off on average (our mark is 25%), and 7 are too large in size; the changes between them are 79% off (mark 50%), and 37 of 49 go the right way. This missed our marks. The measurements disagree too: monoclinic ZrO2 has 3.45 J/m² by its heat of solution (Radha et al., 2009), and 1.93 by that of adsorbing water (Drazin and Castro, 2015).", "r²SCAN+rVV10's shifts of the outer atoms, against 18 from diffraction on TiO2, Al2O3, MgO and ZnO: 64% off on average (our mark is 40%), and 12 are too large in size; 16 of 18 have the right sign. This missed our marks.", "The crystals' ionisation energies in HSE06, one-shot or self-consistent, against 9 from photoemission on oxides and GaN: 7% off on average (our mark is 10%), and 3 are too large in size; the changes between them are 71% off (mark 50%), and 24 of 27 go the right way. This missed our marks.", "A search with twice the effort, from another seed, found a lower form, by over 0.02 J/m², in 0 of 40 bare films that keep their phase. The largest gain was 0.00 J/m², or 0% of their mean surface energy.", "The records give the forms so found, but a film with no such start may have missed as much.", "In PBEsol, Quantum ESPRESSO's energies for each area differ from VASP's by 1.1% on average, in 82 of our bare films.", "On average over the 27 of our bare ZnO films that had both, one-shot HSE06 differs from self-consistent HSE06 by 0.4% in the energy for each area, +0.32 eV (+5.0%) in the ionisation energy and +0.09 eV (+3.4%) in the gap."], "doubts": ["Some of these results are doubtful; see the notes after them."], "thickness_at_the_crystal's_density_nm": 0.78, "r²SCAN+rVV10_phase": "Of the 8 bonds that its middle has as cut, it has broken 0, and it has made 0 new. As vectors they lie 0.59 Å from the crystal's. The coordination there is 3.1. So it has left its phase, as it was cut. Of the compound's crystals that we calculated, each turned and strained to fit, the nearest to its middle is layered hexagonal (P6₃/mmc), with the atoms a root-mean-square 0.02 Å off, and the next is wurtzite (P6₃mc), at 0.31 Å.", "energies": {"about": "The film's energy over that of its crystal, for the area of its two faces, so it's their mean.", "excess_energy_J_per_m2": {"r²SCAN+rVV10": 1.187, "r²SCAN": 1.03, "PBEsol": 0.919, "LDA": 0.947, "one-shot HSE06": 0.914, "HSE06": 0.915, "spread_as_percent_of_the_main_value": 23}, "the_compound's_usual_phase": "wurtzite (P6₃mc)", "the_film's_energy_over_that_phase's_crystal_meV_per_cation": {"r²SCAN+rVV10": 446.3, "r²SCAN": 387.6, "PBEsol": 345.5, "LDA": 356.3, "one-shot HSE06": 343.7, "HSE06": 344.1}}, "r²SCAN+rVV10_stress": {"about": "The film's stress beyond its crystal's, as the mean of its two faces. It's positive where a face would shrink, and x is along the cell's first axis.", "excess_stress_N_per_m": {"xx": -5.52, "yy": -5.52, "xy": 0.0}}, "r²SCAN+rVV10_polarisation": {"the_crystal's_bound_charge_by_formal_charges": "0.48 e on each face of the cell (85 μC/cm²), positive on the top"}, "levels_eV": {"the_top's_vacuum_over_the_bottom's": {"r²SCAN+rVV10": -0.01, "r²SCAN": -0.01, "PBEsol": -0.01, "LDA": -0.01, "HSE06": -0.01}, "about_the_edges": "Against the vacuum beside each face. The film's own edges are its last filled and first empty levels, wherever in the film they lie.", "the_film's_own_edges": {"r²SCAN+rVV10": {"top": {"ionisation_energy": 5.28, "electron_affinity": 3.57}, "bottom": {"ionisation_energy": 5.29, "electron_affinity": 3.58}, "gap": 1.71}, "one-shot HSE06": {"top": {"ionisation_energy": 6.42, "electron_affinity": 3.25}, "bottom": {"ionisation_energy": 6.43, "electron_affinity": 3.26}, "gap": 3.17}, "HSE06": {"top": {"ionisation_energy": 6.07, "electron_affinity": 3.01}, "bottom": {"ionisation_energy": 6.08, "electron_affinity": 3.01}, "gap": 3.07}}}, "r²SCAN+rVV10_structure": {"about": "Coordinations are Hoppe's effective ones, with their weighted bond lengths. An anion's charge is Bader's, with its hydrogens'. A face's anions are those down to 1.2 Å under its outer layer of cations.", "space_group_within_0.05_A": "P-6m2", "its_cut_leaves_two_like_faces": false, "the_crystal": {"coordination": 4.0, "bond_A": 1.969, "bader_charge_e": 1.27, "anions": ["2 O on 4 cations at 1.97 Å, -1.27 e"]}, "layers_of_cations_from_the_top": {"coordination": [3.1, 3.1, 3.1], "bond_A": [1.873, 1.874, 1.872], "bader_charge_e": [1.27, 1.28, 1.27]}, "spacings_between_them_A": [2.378, 2.381], "their_changes_from_the_crystal's_percent": [-8.5, -8.4], "each_face's_anions_and_any_foreign_ones_inside": {"top": ["1 O on 3 cations at 1.87 Å, -1.26 e"], "bottom": ["1 O on 3 cations at 1.87 Å, -1.26 e"]}, "cell_A": [[3.231, 0.0, 0.0], [1.615, 2.798, 0.0], [0.0, 0.0, 18.9]], "fractional_positions": {"O": "0.6637 0.6662 0.6285; 0.3305 0.3335 0.5000; 0.6631 0.6682 0.3715", "Zn": "0.3304 0.3330 0.6259; 0.6640 0.6668 0.5001; 0.3299 0.3347 0.3741"}}, "notes_on_the_results": {"doubts": ["This film has left the phase that it was cut from, so its values are those of what it became, and its energy for each area isn't that phase's surface energy. "]}, "run_times": ["a crystal's r²SCAN+rVV10 relaxation in VASP, with steps from PET-MAD, 4 runs (2 to 4 atoms): 198 to 322 s each on 8 vCPUs (AMD EPYC).", "a search of the faces with the learned potential PET-MAD, 2 runs (6 atoms): 56 to 71 s each on 16 vCPUs (AMD EPYC).", "a film's r²SCAN+rVV10 relaxation in VASP, with steps from PET-MAD, 4 runs (6 atoms): 143 to 1,044 s each on 8 vCPUs (AMD EPYC, Intel Xeon).", "relaxations with the learned potential PET-MAD (6 atoms): 28 s on 8 vCPUs (AMD EPYC).", "a film's single points in VASP, in r²SCAN+rVV10, r²SCAN, PBEsol and the LDA, with Bader's charges by critic2 (6 atoms): 260 s on 8 vCPUs (AMD EPYC).", "a film's one-shot HSE06 single point in VASP, after one in r²SCAN+rVV10 (6 atoms): 171 s on 8 vCPUs (Intel Xeon).", "a film's HSE06 single point in VASP, after one in r²SCAN+rVV10 (6 atoms): 807 s on 16 vCPUs (AMD EPYC).", "a crystal's single points in VASP, in r²SCAN+rVV10, r²SCAN, PBEsol and the LDA, with Bader's charges by critic2, 2 runs (4 atoms): 164 to 258 s each on 8 vCPUs (AMD EPYC).", "a crystal's one-shot HSE06 single point in VASP, after one in r²SCAN+rVV10, 2 runs (4 atoms): 316 to 370 s each on 8 vCPUs (AMD EPYC).", "a crystal's HSE06 single point in VASP, after one in r²SCAN+rVV10, 2 runs (4 atoms): 1,230 to 2,383 s each on 32 vCPUs (AMD EPYC).", "a crystal's r²SCAN+rVV10 relaxation in VASP, with steps from PET-MAD (8 atoms): 727 s on 16 vCPUs (AMD EPYC)."]}